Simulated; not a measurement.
{"formula": "NaNiZr2F11", "space_group": "C2/m", "property": "Bader charges", "method": {"name": "r²SCAN+U (U = 2.4 eV on Ni), with Bader's analysis of the density", "program": "our DFT code", "known_error": "In our tests on over 100 crystals, our DFT code's and VASP's mean charges of an element differed by 0.01 e in the median, and by about 0.3 e at most, in perchlorates, where our DFT code's match a calculation with all the electrons."}, "notes": ["A Bader charge is not an oxidation state: in a salt it's usually smaller, and in an alloy it also counts how the atoms share the space.", "Our own script averages the atoms' charges, and gives any maximum of the density on a bond between two like atoms of a non-metal or metalloid to those atoms.", "The remaining notes are on the crystal's structure and ground state.", "In our tests on five chlorides and bromides, the gap in r²SCAN with a U was up to 1.5 eV too narrow. We have tested no fluoride, whose gap may be several eV too narrow.", "r²SCAN+U can choose the wrong magnetic order, or give one to a crystal that really has none."], "structure": {"cell": {"a": 9.087, "b": 6.686, "c": 7.756, "beta": 116.34}, "sites": [["Na", "2a", 0, 0, 0], ["Ni", "2c", 0, 0, 0.5], ["Zr", "4i", 0.4926, 0, 0.7631], ["F", "2d", 0, 0.5, 0.5], ["F", "4g", 0, 0.3271, 0], ["F", "4i", 0.2443, 0, 0.6497], ["F", "4i", 0.2677, 0, 0.1076], ["F", "8j", 0.0174, 0.203, 0.3145]], "relaxed_in": "r²SCAN+U (U = 2.4 eV on Ni)", "starting_structure": "a measured one from the Crystallography Open Database"}, "values": {"mean_charges_e": {"Na": 0.92, "Ni": 1.55, "Zr": 2.9, "F": -0.75}, "mean_basin_volumes_Å3": {"Na": 8.3, "Ni": 9.0, "Zr": 9.5, "F": 15.6}}, "ground_state": {"method": "r²SCAN+U", "program": "our DFT code", "energy_above_hull_meV_per_atom": 8, "magnetic_order": "antiferromagnetic"}, "run_times": {"this_property": ["Our DFT code, r²SCAN+U single point with Bader charges (30 atoms, 120 k-points, spin-polarised): 2.0 min on 16 vCPUs (AMD EPYC)."]}}